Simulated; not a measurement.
{"material": "amorphous SiO₂/largely crystalline HfO₂ with an oxide layer of 75% Be and 25% Mg", "family": "dipole layers between amorphous silica and largely crystalline hafnia", "design": {"dopant": "Be", "codopant": "Mg", "share": 25}, "added_cations_1e14_per_cm2": {"Be": 5.44, "Mg": 1.81}, "method": "Learned potentials made this structure. NEP89 quenched the two films, and PET-MAD relaxed them, and then, with every mass set to 25 u, melted the middle of the stack at 5000 K, held it at 3200 K for 4.5 ps, cooled it to 1400 K in 9 ps and then to 100 K, and relaxed it. r²SCAN at 500 eV (PAW, Γ point, dipole correction) then relaxed it for up to 12 steps, towards 0.12 eV/Å. Atoms tagged 0 stayed where the potentials put them, and those tagged 2 moved as one body. The undoped stacks' and crystalline oxides' values were calculated beforehand in the DFT code, with the same PAW files. A threshold shift is the vacuum step of a blank, which is the same stack with a layer of HfO₂, less this stack's.", "check_against_measurements": "This method missed its check: for six elements, differences between mean shifts were 0.32 V off, where 0.25 was allowed and predicting no change gives 0.44. That supports a large change's direction, and not its size. The other quantities are unchecked. No measured shift was compared for Be.", "limits": "There is no silicon channel, gate metal or fixed charge, and the layer was put at the interface by hand. The potentials have no explicit long-range electrostatics. PET-MAD's energies favour large dipoles more than r²SCAN's do, so it probably exaggerates differences between layers. The slab's free faces can set its gap. The melt's height is fixed by an assumed volume for each oxide, which the added thickness mostly repeats.", "note": "This is one small glass. Its step scatters from glass to glass by 0.6 to 1.2 V, depending on the layer, so only the mean of many is a prediction. A state's shares are as the DFT code divides it among the atoms, and another division would give other shares.", "zero_of_the_shifts": "The blank only adds HfO₂ to HfO₂, which should shift nothing, yet its vacuum step lies 0.26 ± 0.05 V from that of the stack with no layer, for an unknown cause. So the zero of these shifts is unsure by about that much, and those from the blank were mostly more negative than the measured ones.", "threshold_shift_of_all_cells_V": {"mean": 0.016, "standard_error": 0.08, "cells": 127, "mean_from_the_stack_with_no_layer": 0.277}, "r2SCAN": {"vacuum_step_hafnia_less_silica_eV": -0.774, "slab_gap_eV": 4.481, "highest_filled_state_shares": {"Si": 0.0, "O": 0.95, "Hf": 0.05, "Be": 0.0, "Mg": 0.0}, "lowest_empty_state_shares": {"Si": 0.0, "O": 0.37, "Hf": 0.62, "Be": 0.0, "Mg": 0.0}, "threshold_shift_V": -1.079, "largest_force_left_eV_per_angstrom": 0.073, "dopants": {"Be": {"effective_coordination_number": 3.26, "oxygen_bond_angstrom": 1.577, "share_of_its_oxygens_on_Si": 0.53, "share_of_its_oxygens_on_Hf": 0.47}, "Mg": {"effective_coordination_number": 4.54, "oxygen_bond_angstrom": 2.091, "share_of_its_oxygens_on_Si": 0.5, "share_of_its_oxygens_on_Hf": 0.62}}, "Si_O_Si_bridges": 41, "oxygens_on_one_Si": 14, "O_O_bonds": 0}, "structure_from_the_learned_potentials": {"cell_angstrom": [10.5, 10.5, 27.0], "elements": "Si Si Si O O O O O Si O O O O O O O O O Si O Si O O O Si O O O O O Si O Si O O Si Si O Si Si Si O O O Si O O O Si O O Si O Si Si O O O O O O O O Si O O O Si Si O Si Si Hf O O Hf Hf O Hf O O O O O O Hf O Hf O Hf Hf O O Hf Hf O O O O Hf O O Hf O O O O Hf Hf Hf O Hf O O O O O Hf O O O O O Hf O Hf Hf O Hf O O O Hf O Hf O O O O O Hf O O O O Be Mg Be Be O Be O Be O Mg O O Be O O", "tags": "1010001100100101101101001010101101011000111101100110110100011001010110001221222122211212222212121222111211211122111121211121212211112222212111211111111111111111", "positions_angstrom": [[5.078, 9.425, 10.507], [5.356, 6.507, 5.709], [5.46, 1.709, 9.081], [4.18, 5.397, 5.548], [1.628, 4.806, 5.476], [1.114, 8.47, 7.643], [4.863, 2.756, 10.16], [5.156, 4.454, 12.421], [8.049, 5.33, 5.921], [6.78, 2.412, 8.374], [6.982, 1.211, 14.588], [6.089, 2.103, 5.857], [2.906, 4.525, 7.772], [2.978, 3.591, 11.86], [0.042, 10.028, 5.844], [7.29, 4.203, 11.011], [1.939, 7.033, 12.237], [6.75, 5.894, 5.116], [2.911, 5.603, 8.992], [5.776, 9.163, 11.927], [1.043, 8.726, 6.051], [5.515, 8.157, 9.573], [2.514, 9.02, 5.492], [9.442, 9.755, 8.177], [0.263, 1.75, 9.375], [4.476, 9.098, 7.395], [3.424, 9.303, 10.538], [7.927, 3.803, 6.429], [2.882, 1.048, 11.259], [8.487, 1.21, 6.626], [8.779, 3.82, 10.586], [0.775, 0.337, 10.103], [0.017, 8.71, 8.801], [9.546, 3.841, 12.041], [3.513, 2.834, 5.835], [2.046, 2.393, 11.338], [8.319, 0.363, 14.932], [0.571, 7.324, 5.39], [4.574, 1.642, 6.208], [4.758, 7.742, 8.229], [4.397, 3.986, 11.092], [9.328, 2.364, 9.891], [5.649, 0.314, 9.882], [8.299, 8.395, 12.587], [0.358, 5.767, 5.829], [1.385, 2.814, 9.915], [0.965, 8.53, 10.226], [5.62, 6.753, 7.292], [9.351, 6.058, 8.355], [1.533, 5.888, 9.826], [9.184, 4.897, 9.442], [4.083, 9.208, 5.814], [4.045, 5.19, 10.07], [0.065, 3.426, 13.202], [9.804, 0.37, 7.048], [9.581, 7.442, 9.118], [4.896, 7.964, 5.09], [0.142, 5.61, 7.45], [4.504, 1.344, 7.813], [9.679, 0.178, 14.1], [10.164, 6.563, 11.658], [0.369, 1.413, 7.753], [4.37, 0.25, 5.39], [1.012, 6.985, 10.894], [9.456, 5.36, 5.094], [1.735, 9.71, 12.595], [3.315, 7.041, 8.395], [2.059, 10.123, 10.998], [6.744, 8.139, 12.766], [8.207, 6.273, 7.241], [3.06, 4.377, 6.149], [7.349, 2.369, 6.838], [3.126, 2.168, 16.532], [9.983, 5.226, 21.854], [6.486, 8.032, 21.909], [1.123, 0.615, 14.311], [1.237, 9.184, 21.478], [9.985, 10.475, 21.855], [8.234, 3.933, 21.483], [0.84, 6.996, 16.405], [1.235, 7.714, 20.088], [1.233, 5.189, 19.896], [2.984, 5.226, 21.85], [1.763, 3.588, 16.986], [1.026, 1.269, 16.306], [2.985, 1.35, 20.38], [0.921, 2.14, 12.512], [8.237, 9.182, 21.483], [6.482, 2.783, 21.91], [6.484, 1.346, 20.385], [1.234, 3.934, 21.478], [8.232, 2.462, 20.096], [7.716, 3.593, 16.809], [2.986, 6.6, 20.38], [8.399, 5.234, 17.721], [4.743, 10.439, 19.897], [1.688, 9.566, 15.509], [2.986, 8.036, 21.905], [4.74, 5.19, 19.898], [4.735, 3.933, 21.48], [4.802, 3.412, 16.731], [2.98, 6.157, 17.985], [1.183, 10.296, 17.733], [8.236, 7.713, 20.094], [6.215, 8.252, 14.308], [9.965, 3.916, 18.358], [8.234, 5.186, 19.9], [6.788, 7.794, 16.188], [2.716, 7.791, 16.004], [4.681, 9.809, 17.845], [4.737, 7.714, 20.092], [9.983, 1.347, 20.383], [8.69, 6.976, 16.392], [10.024, 4.892, 16.184], [2.774, 9.009, 17.795], [6.531, 6.192, 18.107], [8.234, 10.437, 19.9], [6.454, 2.086, 16.393], [6.484, 5.224, 21.857], [10.015, 1.126, 18.313], [4.729, 0.722, 16.417], [3.51, 5.61, 15.342], [1.233, 10.439, 19.896], [10.077, 2.796, 16.703], [9.988, 8.035, 21.906], [8.33, 10.304, 17.824], [4.738, 9.184, 21.481], [1.233, 2.462, 20.089], [1.079, 5.295, 17.751], [10.179, 2.729, 14.582], [6.669, 1.17, 18.168], [9.979, 6.522, 18.375], [6.486, 6.597, 20.384], [4.735, 2.464, 20.09], [9.984, 6.598, 20.382], [6.485, 10.474, 21.859], [2.986, 10.476, 21.848], [2.708, 2.149, 14.573], [2.983, 2.786, 21.904], [3.366, 7.947, 14.125], [4.769, 5.477, 17.073], [2.895, 1.06, 18.239], [9.985, 2.785, 21.907], [6.625, 9.067, 17.893], [6.076, 5.94, 15.615], [9.372, 7.381, 12.798], [4.93, 6.567, 14.068], [0.62, 6.133, 13.053], [10.0, 7.622, 17.227], [6.357, 6.58, 12.461], [9.997, 6.324, 15.47], [10.016, 9.102, 17.689], [6.502, 5.125, 11.963], [8.639, 1.266, 16.328], [2.916, 4.133, 13.989], [1.082, 4.671, 13.428], [7.979, 9.525, 15.809], [2.416, 8.296, 13.022], [10.117, 6.812, 14.024], [4.706, 7.959, 16.692]]}, "structure_after_r2SCAN": {"cell_angstrom": [10.5, 10.5, 27.0], "elements": "Si Si Si O O O O O Si O O O O O O O O O Si O Si O O O Si O O O O O Si O Si O O Si Si O Si Si Si O O O Si O O O Si O O Si O Si Si O O O O O O O O Si O O O Si Si O Si Si Hf O O Hf Hf O Hf O O O O O O Hf O Hf O Hf Hf O O Hf Hf O O O O Hf O O Hf O O O O Hf Hf Hf O Hf O O O O O Hf O O O O O Hf O Hf Hf O Hf O O O Hf O Hf O O O O O Hf O O O O Be Mg Be Be O Be O Be O Mg O O Be O O", "tags": "1010001100100101101101001010101101011000111101100110110100011001010110001221222122211212222212121222111211211122111121211121212211112222212111211111111111111111", "positions_angstrom": [[5.134, 9.414, 10.46], [5.356, 6.507, 5.709], [5.478, 1.696, 9.069], [4.18, 5.397, 5.548], [1.628, 4.806, 5.476], [1.114, 8.47, 7.643], [4.904, 2.743, 10.15], [5.196, 4.485, 12.392], [8.049, 5.33, 5.921], [6.78, 2.412, 8.374], [7.177, 1.245, 14.398], [6.089, 2.103, 5.857], [2.906, 4.525, 7.772], [3.036, 3.594, 11.767], [0.042, 10.028, 5.844], [7.311, 4.112, 10.995], [2.018, 7.029, 12.169], [6.75, 5.894, 5.116], [2.957, 5.592, 8.982], [5.854, 9.162, 11.863], [1.043, 8.726, 6.051], [5.568, 8.137, 9.541], [2.514, 9.02, 5.492], [9.442, 9.755, 8.177], [0.29, 1.737, 9.361], [4.476, 9.098, 7.395], [3.483, 9.279, 10.466], [7.927, 3.803, 6.429], [2.949, 1.037, 11.129], [8.487, 1.21, 6.626], [8.811, 3.789, 10.564], [0.806, 0.311, 10.058], [0.017, 8.71, 8.801], [9.6, 3.846, 11.999], [3.513, 2.834, 5.835], [2.127, 2.387, 11.235], [8.484, 0.361, 14.76], [0.571, 7.324, 5.39], [4.574, 1.642, 6.208], [4.758, 7.742, 8.229], [4.464, 3.996, 11.05], [9.363, 2.344, 9.881], [5.705, 0.296, 9.836], [8.412, 8.398, 12.414], [0.358, 5.767, 5.829], [1.433, 2.803, 9.832], [1.013, 8.513, 10.188], [5.62, 6.753, 7.292], [9.351, 6.058, 8.355], [1.58, 5.838, 9.807], [9.175, 4.885, 9.423], [4.083, 9.208, 5.814], [4.135, 5.199, 10.02], [0.166, 3.417, 13.106], [9.804, 0.37, 7.048], [9.586, 7.441, 9.117], [4.896, 7.964, 5.09], [0.142, 5.61, 7.45], [4.504, 1.344, 7.813], [9.851, 0.161, 13.944], [10.236, 6.523, 11.576], [0.369, 1.413, 7.753], [4.37, 0.25, 5.39], [1.082, 6.969, 10.839], [9.456, 5.36, 5.094], [1.85, 9.697, 12.511], [3.315, 7.041, 8.395], [2.121, 10.109, 10.916], [6.864, 8.124, 12.626], [8.207, 6.273, 7.241], [3.06, 4.377, 6.149], [7.349, 2.369, 6.838], [3.323, 2.159, 16.35], [10.194, 5.226, 21.67], [6.697, 8.033, 21.726], [1.284, 0.6, 14.185], [1.447, 9.184, 21.295], [10.196, 10.476, 21.672], [8.445, 3.934, 21.299], [1.022, 6.995, 16.241], [1.446, 7.715, 19.904], [1.444, 5.19, 19.712], [3.194, 5.227, 21.666], [1.968, 3.584, 16.797], [1.222, 1.262, 16.152], [3.196, 1.351, 20.196], [1.001, 2.135, 12.396], [8.448, 9.184, 21.299], [6.693, 2.784, 21.727], [6.695, 1.348, 20.201], [1.445, 3.935, 21.294], [8.443, 2.463, 19.913], [7.921, 3.57, 16.671], [3.196, 6.601, 20.196], [8.602, 5.22, 17.56], [4.954, 10.44, 19.714], [1.865, 9.557, 15.382], [3.197, 8.037, 21.722], [4.951, 5.191, 19.714], [4.946, 3.934, 21.296], [4.991, 3.407, 16.543], [3.174, 6.168, 17.826], [1.384, 10.283, 17.566], [8.446, 7.714, 19.91], [6.379, 8.203, 14.172], [10.18, 3.923, 18.209], [8.445, 5.187, 19.716], [6.966, 7.776, 16.046], [2.907, 7.778, 15.877], [4.884, 9.82, 17.673], [4.948, 7.715, 19.908], [10.193, 1.348, 20.199], [8.872, 6.979, 16.262], [10.202, 4.887, 16.034], [2.981, 9.013, 17.647], [6.727, 6.186, 17.935], [8.445, 10.438, 19.716], [6.644, 2.09, 16.212], [6.695, 5.225, 21.673], [10.212, 1.127, 18.135], [4.925, 0.72, 16.229], [3.657, 5.629, 15.22], [1.444, 10.44, 19.712], [10.26, 2.771, 16.575], [10.199, 8.036, 21.722], [8.516, 10.289, 17.65], [4.949, 9.184, 21.297], [1.443, 2.463, 19.905], [1.279, 5.282, 17.575], [10.304, 2.704, 14.478], [6.855, 1.166, 17.984], [10.186, 6.522, 18.204], [6.697, 6.598, 20.2], [4.946, 2.465, 19.907], [10.195, 6.599, 20.198], [6.696, 10.474, 21.675], [3.197, 10.477, 21.665], [2.866, 2.15, 14.398], [3.194, 2.787, 21.72], [3.537, 7.952, 13.986], [4.965, 5.462, 16.936], [3.103, 1.063, 18.056], [10.196, 2.786, 21.724], [6.82, 9.058, 17.743], [6.245, 5.915, 15.456], [9.466, 7.376, 12.686], [5.074, 6.555, 13.939], [0.703, 6.12, 12.968], [10.196, 7.619, 17.073], [6.476, 6.574, 12.29], [10.149, 6.322, 15.347], [10.206, 9.104, 17.509], [6.571, 5.099, 11.901], [8.815, 1.237, 16.165], [3.035, 4.164, 13.885], [1.182, 4.665, 13.324], [8.119, 9.523, 15.629], [2.545, 8.292, 12.923], [10.211, 6.828, 13.915], [4.9, 7.954, 16.538]]}, "run_times": ["melt and quench of 2 cells with the learned potential PET-MAD, 64 runs (160 atoms): 1,995 to 9,053 s each on 4 vCPUs (AMD EPYC, Intel Xeon).", "r²SCAN relaxation, 128 runs (160 atoms): 138 to 1,126 s each on 16 vCPUs (AMD EPYC, Intel Xeon).", "HSE06 single point, 4 runs (160 atoms): 583 to 738 s each on 16 vCPUs (Intel Xeon)."]}